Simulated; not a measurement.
{"formula": "NaLi2(NH)(NH2)", "space_group": "Pm", "property": "electric field gradients and quadrupole couplings", "method": {"name": "r²SCAN", "program": "dft", "known_error": "In our tests on 74 crystals, 83 quadrupole couplings of various elements lay typically 10% from the measured ones, and within 25% four times in five, though small ones can be far off."}, "notes": ["The gradients are for atoms at rest. Vzz is the tensor's principal value of largest size. A coupling is the size of eQVzz/h, for the isotope's tabulated quadrupole moment Q (Stone, IAEA, INDC(NDS)-0833, 2021). A site's number counts its element's sites in the structure's order.", "Our tests had no ²H, and no ¹⁴N in a molecule. Where water or a CH₃, NH₃ or NH₄ group turns, a measured coupling is an average, and can be far smaller.", "The remaining notes are on the crystal's structure and ground state.", "The gap in r²SCAN is typically 20 to 30% too narrow, by our tests."], "values": {"sites": {"Na": {"Vzz_1e21_V_per_m2": 1.29, "asymmetry": 0.76, "Vzz_axis": "at 86° to the line to its nearest atom, an H", "isotope": "23Na", "quadrupole_coupling_size_MHz": 3.25, "highest_NQR_line_MHz": 1.77}, "Li1": {"Vzz_1e21_V_per_m2": 0.165, "asymmetry": 0.66, "isotope": "7Li", "quadrupole_coupling_size_MHz": 0.16, "highest_NQR_line_MHz": 0.086}, "Li2": {"Vzz_1e21_V_per_m2": -0.4, "asymmetry": 0.14, "isotope": "7Li", "quadrupole_coupling_size_MHz": 0.385, "highest_NQR_line_MHz": 0.193}, "N1": {"Vzz_1e21_V_per_m2": -8.13, "asymmetry": 0.76, "isotope": "14N", "quadrupole_coupling_size_MHz": 4.02, "highest_NQR_line_MHz": 3.77}, "N2": {"Vzz_1e21_V_per_m2": 7.04, "asymmetry": 0.04, "isotope": "14N", "quadrupole_coupling_size_MHz": 3.48, "highest_NQR_line_MHz": 2.64}, "H1": {"Vzz_1e21_V_per_m2": 3.99, "asymmetry": 0.0, "isotope": "2H", "quadrupole_coupling_size_MHz": 0.276, "highest_NQR_line_MHz": 0.207}, "H2": {"Vzz_1e21_V_per_m2": 3.77, "asymmetry": 0.15, "isotope": "2H", "quadrupole_coupling_size_MHz": 0.261, "highest_NQR_line_MHz": 0.205}}}, "structure": {"cell": {"a": 3.575, "b": 3.574, "c": 5.706, "beta": 101.53}, "sites": [["Na", "1a", 0, 0, 0], ["Li", "1a", 0.3164, 0, 0.6153], ["Li", "1b", 0.8224, 0.5, 0.6435], ["N", "1a", 0.771, 0, 0.4008], ["N", "1b", 0.3604, 0.5, 0.802], ["H", "1b", 0.4982, 0.5, 0.9782], ["H", "2c", 0.6322, 0.2186, 0.3053]], "relaxed_in": "r²SCAN", "starting_structure": "a calculated one, made by putting other elements into a structure from the Materials Project or the Crystallography Open Database and relaxing it with the learned potential PET-OMat"}, "ground_state": {"method": "r²SCAN", "program": "dft", "energy_above_hull_meV_per_atom": 16, "magnetic_order": "none"}, "run_times": {"this_property": ["r²SCAN single point with electric field gradients (8 atoms, 528 k-points): 13 s on 4 vCPUs (Intel Xeon)."]}}